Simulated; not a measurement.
{"formula": "Ba2AlTaS6", "space_group": "R-3m", "property": "Bader charges", "method": {"name": "r²SCAN, with Bader's analysis of the density", "program": "our DFT code", "known_error": "In our tests on over 100 crystals, our DFT code's and VASP's mean charges of an element differed by 0.01 e in the median, and by about 0.3 e at most, in perchlorates, where our DFT code's match a calculation with all the electrons."}, "notes": ["A Bader charge is not an oxidation state: in a salt it's usually smaller, and in an alloy it also counts how the atoms share the space.", "Our own script averages the atoms' charges, and gives any maximum of the density on a bond between two like atoms of a non-metal or metalloid to those atoms.", "The values leave out spin–orbit coupling."], "structure": {"cell": {"a": 6.841, "c": 34.133}, "sites": [["Ba", "6c", 0, 0, 0.1237], ["Ba", "6c", 0, 0, 0.2923], ["Al", "3a", 0, 0, 0], ["Al", "3b", 0, 0, 0.5], ["Ta", "6c", 0, 0, 0.414], ["S", "18h", 0.163, 0.837, 0.4579], ["S", "18h", 0.1642, 0.8358, 0.0405]], "relaxed_in": "r²SCAN", "starting_structure": "a calculated one from the Alexandria database"}, "values": {"mean_charges_e": {"Ba": 1.56, "Al": 2.39, "Ta": 2.23, "S": -1.29}, "mean_basin_volumes_Å3": {"Ba": 26.4, "Al": 4.4, "Ta": 11.6, "S": 27.0}}, "ground_state": {"method": "r²SCAN", "program": "our DFT code", "energy_above_hull_meV_per_atom": 88, "magnetic_order": "none"}, "notes_on_the_results": {"notes": ["The remaining notes are on the crystal's structure and ground state.", "At its size, the gap in r²SCAN is typically 20 to 40% too narrow, by our tests, and can be under half the real one."]}, "run_times": {"this_property": ["Our DFT code, r²SCAN single point with Bader charges (20 atoms, 108 k-points): 29 s on 4 vCPUs (AMD EPYC)."]}}